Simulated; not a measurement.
{"formula": "Na3GdBr3Cl3", "space_group": "R3", "property": "Bader charges", "method": {"name": "r²SCAN+rVV10, with Bader's analysis of the density", "program": "our DFT code", "known_error": "In our tests on over 100 crystals, our DFT code's and VASP's mean charges of an element differed by 0.01 e in the median, and by about 0.3 e at most, in perchlorates, where our DFT code's match a calculation with all the electrons."}, "notes": ["A Bader charge is not an oxidation state: in a salt it's usually smaller, and in an alloy it also counts how the atoms share the space.", "Our own script averages the atoms' charges, and gives any maximum of the density on a bond between two like atoms of a non-metal or metalloid to those atoms.", "The remaining notes are on the crystal's structure and ground state.", "The gap of a halide in r²SCAN+rVV10 is typically 25 to 35% too narrow, by our tests.", "r²SCAN+rVV10 can choose the wrong magnetic order, or give one to a crystal that really has none."], "caution": "The crystal's structure or ground state is in some doubt; see the notes after the results.", "structure": {"cell": {"a": 7.082, "c": 19.182}, "sites": [["Na", "3a", 0, 0, 0], ["Na", "3a", 0, 0, 0.1828], ["Na", "3a", 0, 0, 0.4828], ["Gd", "3a", 0, 0, 0.6866], ["Br", "9b", 0.025, 0.6682, 0.2592], ["Cl", "9b", 0.0313, 0.3396, 0.7576]], "relaxed_in": "r²SCAN+rVV10", "starting_structure": "a calculated one, made by putting other elements into a structure from the Materials Project or the Crystallography Open Database and relaxing it with the learned potential PET-OMat"}, "values": {"mean_charges_e": {"Na": 0.88, "Gd": 2.07, "Br": -0.77, "Cl": -0.8}, "mean_basin_volumes_Å3": {"Na": 9.4, "Gd": 16.7, "Br": 40.9, "Cl": 35.8}}, "ground_state": {"method": "r²SCAN+rVV10", "program": "our DFT code", "energy_above_hull_meV_per_atom": 31, "magnetic_order": "ferromagnetic", "kind_of_order_is_decided_in_this_method": false}, "notes_on_the_results": {"notes": ["The remaining notes are on the crystal's structure and ground state.", "The magnetic order is undecided, since the lowest states are too close to rank with confidence. The spins lie 7.1 Å or more apart and hardly couple, so they would be paramagnetic at all but the lowest temperatures."]}, "run_times": {"this_property": ["Our DFT code, r²SCAN+rVV10 single point with Bader charges (10 atoms, 200 k-points, spin-polarised): 68 s on 16 vCPUs (Intel Xeon)."]}}